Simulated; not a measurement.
{"film": "amorphous In–Zn oxide (In:Zn = 1:5)", "defect": "an oxygen vacancy", "method": "Plane-wave PAW DFT in VASP 6.6.1, with the potentials In_d, Ga_d_GW, Zn, O and H, at 450 eV, in a periodic amorphous cell of about 72 metal atoms, made self-consistent at the one k-point (¼, ¼, ¼). Each run begins with a rough one in PBEsol, which in a charged cell gives a BRMIX warning, as it starts from neutral atoms. Every run is a single point at a structure that r²SCAN relaxed in our DFT code, in a cell that a learned potential had quenched. A defect's structure is a minimum from a search about one site. It needn't be the lowest there, nor its charge the stable one. The cell has one defect for about 100 O, and a uniform background cancels any charge. Its O are matched to the perfect film's by the least movement, which also names any vacant site, and a distance from the defect is from the nearest of that site and its H. r²SCAN and LAK are meta-GGAs, and HSE06 is a screened hybrid. A shift is a core electron's binding energy, as XPS sees it, less its element's mean in the perfect cell. An initial-state shift has no hole, and is that of the depth of r²SCAN's 1s level, for the metals too. A shift with the hole comes from the cost in total energy of taking an electron from one atom's O 1s, In 3d, Ga 2p or Zn 2p shell and out of the cell, while the valence electrons relax, without spin, and the atoms and the other core electrons are held. That cost less the 1s level's depth is set against its mean over eight O, or two atoms of that metal, drawn at random from the perfect cell, and the difference is added to the initial-state shift. A defect's cell is aligned with the perfect one on the levels of the half of the atoms that lie furthest from the defect. The atoms described are any hydroxyl's O, the nearest metal to any H on metal and, where electrons are trapped, the nearby metal or pair of metals whose spheres gain most s electrons in r²SCAN. Beside an H, those must also match the metals that hold the electrons in our DFT code. If that leaves no O or no metal, the most changed one is added, which is that within 4 Å whose 1s level the defect moves most, up or down. In, Ga and Zn count as bonded to O within 2.65, 2.35 and 2.5 Å, and to H within 2.45, 2.2 and 2.25, and H to O within 1.3.", "film's_making": "The film is modelled by 6 cubic, periodic and stoichiometric cells of 150 atoms, with no surface and no hydrogen of their own. A learned potential cooled each from a melt, at 30 K/ps from 1,900 to 700 K, at no pressure. Most compositions were cooled more slowly, but those like this one then tend to crystallise. 2 more of this film's cells were dropped for beginning to crystallise. r²SCAN relaxed the cells to zero pressure, though a cube keeps a shear stress of about 1 GPa, and aged them: it put a vacancy (neutral, and +2) or a proton at each O, or a hydride beside each metal atom, relaxed, undid that and relaxed again, and kept any form that was over 0.04 eV lower with no O–O or metal–metal bond. A wider search can still find lower ones. A sputtered or ALD film isn't made so, and its structure may differ.", "known_errors": "An initial-state shift can have the wrong sign beside a defect: in our first 450 or so defects, r²SCAN's hole added 0.4 to 1.0 eV at a hydroxyl, and took 0.3 to 1.0 eV from a metal with trapped electrons, 0.2 ± 0.1 from a hydride's metal and 0.1 ± 0.2 from an O beside a vacancy. Beside a charged defect that was alone, with no free carriers, the shifts would be roughly 0.2 eV higher for each positive charge and lower for each negative one, which can be 100% of them, and that isn't added. The few drawn atoms leave the zero of the shifts with a hole unsure by about 0.04 eV, or 8% of a shift of 0.5 eV. In five defects' cells, a cutoff of 600 eV or four k-points moved r²SCAN's shifts by at most 0.01 eV, or 2% of their mean size. Between gases, such shifts were within about 5% of those of PySCF with all electrons, though each metal had only two or three gases. No larger cell was tried, and no second code has repeated a film.", "lab_check": "Against hydroxyls' measured O 1s shifts in eight crystalline hydroxides and oxyhydroxides, r²SCAN's were 14% (0.16 eV) off on average, mostly too small, which passes our bar of 25%. LAK's and HSE06's were 12% off. In amorphous InGaZnO₄, ZnGa₂O₄ and ZnAl₂O₄, seven separations of O 1s from a metal's line, less the same in that metal's own oxide, were 92% (0.23 eV) off in r²SCAN, which misses that bar, though the sources themselves scatter by 0.1 to 0.3 eV. The shifts of metal–metal bonds in GaSe and InSe had the right sign and were 33% too small, but are too few for a test. No shift at a vacancy or a hydride was checked.", "series": "XPS shifts: oxygen vacancies in amorphous In–Zn oxide (In:Zn = 1:5)", "cell": {"name": "cell 6, site 72", "atoms_with_no_defect": "In12 Zn60 O78", "side_Å": 12.22, "film's_density_g/cm³": 5.92}, "charge": "+2", "metals_about_the_vacant_site_in_the_perfect_film": "In2Zn2", "atoms_within_4_Å_of_the_defect_or_described_below,_by_their_numbers_in_this_cell,_xyz_in_Å": "the vacant site: 0.00 0.00 0.00; O 137: 1.60 0.73 0.09; In 2: 1.71 -1.30 0.45; Zn 21: -2.06 0.58 0.58; O 144: -1.89 0.62 -1.37; In 8: -0.85 -1.08 -1.99; Zn 30: 0.68 2.31 0.64; O 139: 0.64 -2.30 -1.09; O 91: -1.31 2.34 1.04; O 94: -1.61 -0.01 2.47; O 127: -2.01 -2.20 -0.55; O 109: 0.32 2.79 -1.31; O 85: 1.05 -0.34 -2.92; Zn 15: -0.46 -1.50 2.78; O 108: 1.49 -1.13 2.61; In 5: 1.51 1.61 -2.46; Zn 31: -1.61 2.90 -1.07; Zn 62: -0.34 -3.48 0.15; Zn 52: -0.86 1.70 3.12; Zn 70: 3.62 0.77 -0.20; O 78: 3.47 -1.15 -0.71; O 113: -0.60 -3.29 2.02", "about_this_form": ["This form is a minimum in r²SCAN, but not in HSE06. Relaxing it in HSE06 in our DFT code led to another structure, with a move of 0.6 Å. All values here, HSE06's included, are at r²SCAN's structure.", "The perfect film here is a lower form of the cell, to which the search for this defect led, though the drawn atoms are the first form's."], "atoms": [{"line": "O 1s of atom 113", "is": "the most changed O within 4 Å", "neighbours_(and_how_many_O_each_metal_has)": "Zn at 1.89 Å (4 O), Zn at 1.95 Å (4 O), Zn at 1.98 Å (4 O), Zn at 2.05 Å (4 O)", "from_the_defect_Å": 3.9, "in_the_perfect_film": "Zn at 1.86 Å (4 O), Zn at 1.90 Å (4 O), Zn at 1.91 Å (5 O)", "moved_from_there_Å": 0.69, "initial-state_shift_in_r²SCAN_eV": -0.01, "of_which_the_change_from_the_perfect_film_eV": 0.81, "shift_with_the_hole_eV": {"r²SCAN": 0.09, "LAK": 0.08, "HSE06": 0.06}}, {"line": "Zn 2p of atom 15", "is": "the most changed metal within 4 Å", "neighbours": "O at 1.91, 1.95, 1.98 and 2.02 Å; nearest metal Zn at 2.66 Å", "from_the_defect_Å": 3.19, "in_the_perfect_film": "O at 1.90, 1.96, 1.96 and 2.01 Å; nearest metal Zn at 2.95 Å", "moved_from_there_Å": 0.15, "initial-state_shift_in_r²SCAN_eV": 0.18, "of_which_the_change_from_the_perfect_film_eV": 0.66, "shift_with_the_hole_eV": {"r²SCAN": 0.09, "LAK": 0.09, "HSE06": 0.12}}], "other_atoms_within_4_Å": {"columns": "the atom (and its neighbours), its distance from the defect in Å, its initial-state shift in r²SCAN, and the change in that from the perfect film, in eV", "rows": ["O 137 (InZn2, was Zn4) 1.76 -0.25 0.34", "In 2 (5 O) 2.20 0.01 0.01", "Zn 21 (4 O) 2.22 0.27 0.31", "O 144 (In2Zn2) 2.42 0.26 0.52", "In 8 (5 O, was 6 O) 2.42 0.28 0.43", "Zn 30 (4 O) 2.49 0.00 -0.02", "O 139 (In2Zn2) 2.63 0.35 0.61", "O 91 (Zn5) 2.87 0.28 0.42", "O 94 (InZn3) 2.95 0.62 0.33", "O 127 (InZn3) 3.03 -0.09 0.34", "O 109 (InZn3) 3.10 -0.03 0.04", "O 85 (In2Zn2) 3.12 0.61 0.09", "O 108 (In2Zn2) 3.21 0.39 0.17", "In 5 (4 O) 3.31 0.23 -0.02", "Zn 31 (5 O) 3.49 -0.26 0.28", "Zn 62 (4 O) 3.50 -0.02 0.23", "Zn 52 (4 O, was 5 O) 3.66 0.65 0.27", "Zn 70 (4 O) 3.71 -0.20 0.27", "O 78 (InZn3) 3.73 -0.29 -0.24"]}, "initial-state_shifts_in_r²SCAN_of_the_cell's_77_O": {"mean_change_from_the_perfect_film_of_the_11_within_4_Å_eV": 0.31, "greatest_eV": {"here": 0.68, "at_the_same_sites_in_the_perfect_film": 0.58}, "number_over_+0.8_eV": {"here": 0, "at_the_same_sites_in_the_perfect_film": 0}}, "rough_addition_to_the_shifts_beside_the_defect_if_it_were_alone,_with_no_background_or_free_carriers,_as_a_point_charge_in_the_film's_calculated_static_permittivity_eV": 0.45, "mean_seconds_for_one_hole_on_16_vCPUs,_with_the_last_two_starting_from_r²SCAN's_orbitals": {"the start in PBEsol": 136, "r²SCAN": 202, "LAK": 294, "HSE06": 1636}, "run_times": ["r²SCAN ground state, with core levels and field gradients, in VASP, 2 runs (149 to 150 atoms): 312 to 334 s each on 16 vCPUs (AMD EPYC, Intel Xeon).", "single points with a core hole in r²SCAN, then LAK, then HSE06, in VASP, 2 runs (149 atoms): 1,972 to 2,568 s each on 16 vCPUs (AMD EPYC).", "LAK ground state, with core levels and field gradients, in VASP (149 atoms): 725 s on 16 vCPUs (AMD EPYC).", "HSE06 ground state, with core levels and field gradients, in VASP (149 atoms): 2,052 s on 16 vCPUs (AMD EPYC)."]}